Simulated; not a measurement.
{"step": "a step that breaks Al177–Si269 and H276–H277 and forms Al177–H276, Al220–H277, Al229–H276, O239–Si269 and Si269–H277, which the search gave in place of the O vacancy + H₂ → 2 H on its cations", "site": "a vacancy of O", "place": "1.1 Å into the amorphous Al₂SiO₅ from interface 2, the N face, (000-1), of GaN under Al₂SiO₅", "stack": "Al₂SiO₅ on GaN(0001)", "model": "The clean cell has 275 atoms and is 11.5 × 11.5 Å in the plane. It repeats 13 Å of GaN and 11 Å of amorphous Al₂SiO₅, with no vacuum. The cell is a periodic stack of 13 Å of GaN(0001), at its own r²SCAN lattice in the plane, and 11 Å of amorphous Al₂SiO₅, of about 2.8 g/cm³. The channel's two faces have 14 Ga–O, 7 N–Al, 5 N–Si, 3 N–H and 1 Ga–H bonds. The film has just enough oxygen to close every shell. The learned potentials NEP89 and PET-MAD melted the film and cooled it over about 110 ps, with restraints that kept the faces' chosen bonds, the layers and a small dipole, and kept it from crystallising. It was chosen from several such quenches for a clean gap and a weak field in the channel, in r²SCAN. r²SCAN made and undid 12 defects in it, to let it settle, and relaxed its atoms and its period. A real interface has many local structures, and this is only one model.", "method": "Plane-wave PAW DFT in our DFT code, with waves that fade out about a cutoff of 510 eV and end at 561, the one k-point (¼, ¼, ¼) and 0.01 eV of Gaussian smearing. A model of springs sketched routes for this step, with its possible partners and the sides from which they meet. PET-MAD and another learned potential followed those, and proposed 2 routes. The meta-GGA r²SCAN took a single point at each one's top, and relaxed the ends of each, with all atoms free in a fixed lattice. It ran a climbing-image nudged elastic band of five inner images on 2 of them, and the one with about the lowest top is given, with a preference for the named bonds and for low ends. The screened hybrid HSE06 then relaxed that route's ends and band again. The values in the double range-separated hybrid HISS are single points on HSE06's structures. The values in r²SCAN+rVV10 and the GGA RPBE are single points on r²SCAN's structures. The periodic images of each stage's fitted dipole are removed by this study's own model of layered dielectrics. Every functional's start, top and end were solved with a search for lower electronic states. This is one step at one site of one model, and another mechanism can be lower. The energies have no vibrations, tunnelling or temperature.", "known_errors": "Against 10 measured activation energies of H₂'s reaction with dangling bonds and of the H's loss, with zero-point terms, HSE06 was 0.35 eV off on average (16% of their size). That missed our marks, but beat predicting no change between like cases. The others' mean misses were: HISS 0.36 eV (17%), r²SCAN 0.39 eV (18%). At the Si and Ge of a channel, its barriers counted from H₂ in the gas were on average 0.33 eV too low (21%), and its energies to free an H atom 0.48 eV too high (18%). Some of the measured barriers count from H₂ dissolved in the oxide, which could move that first error by 0.1 eV (6%) either way. Those are all in Si, SiGe, SiC or SiO₂, and no other material's, passivant's or step's energy was checked. In 162 cases drawn at random, a wider search from another seed found a top over 0.1 eV lower in r²SCAN for 11, by up to 1.05 eV (65% of its barrier). In 124 cases, VASP's r²SCAN barrier on the same structures differed by 0.01 eV on average (0.9%). A site alone was relaxed once from the clean stack's structure, with no search for lower forms. ", "notes": ["The path was begun for the named step, so a more direct one between these ends can be much lower.", "In HSE06 and r²SCAN the step between the relaxed ends differs from its name, as O239–Si269 also forms, Si269–H277 also forms and Si269–H276 is parted at both ends."], "conventions": "The reaction energy is the end's less the start's. Each is this route's own local minimum, with the reactants or the products side by side, and their lowest form can lie well under it. Atoms keep their numbers in the clean stack, but for added ones and the site's own H, which follow those, and z runs across the layers. Each near atom is given in one periodic image, so a bond may cross the cell's edge. An IAO charge is an atom's charge in our DFT code's intrinsic atomic orbitals.", "bonds_in_HSE06": {"broken": ["Al177–Si269", "H276–H277"], "formed": ["Al177–H276", "Al220–H277", "Al229–H276", "O239–Si269", "Si269–H277"]}, "barrier_eV": {"HSE06": 1.89, "HISS": 2.06, "r²SCAN": 1.83, "r²SCAN+rVV10": 1.82, "RPBE": 1.68}, "reverse_barrier_eV": {"HSE06": 2.1, "HISS": 2.31, "r²SCAN": 2.03, "r²SCAN+rVV10": 2.01, "RPBE": 1.76}, "reaction_energy_eV": {"HSE06": -0.21, "HISS": -0.25, "r²SCAN": -0.2, "r²SCAN+rVV10": -0.19, "RPBE": -0.08}, "eV over the neutral site alone and H₂ in the gas": {"start": {"HSE06": 0.22, "HISS": 0.16, "r²SCAN": 0.16, "r²SCAN+rVV10": 0.04, "RPBE": 0.54}, "top": {"HSE06": 2.12, "HISS": 2.22, "r²SCAN": 1.99, "r²SCAN+rVV10": 1.86, "RPBE": 2.22}, "end": {"HSE06": 0.02, "HISS": -0.09, "r²SCAN": -0.04, "r²SCAN+rVV10": -0.15, "RPBE": 0.46}}, "agreement_of_the_functionals": {"spread_of_the_barrier": "0.38 eV, or 20% of HSE06's barrier", "all_give_the_reaction_energy_one_sign": true}, "paths": {"HSE06": {"distance_along_it_angstrom": [0.0, 1.6, 3.24, 5.0, 6.59, 8.15, 9.75], "uncorrected_energy_eV": [0.0, 0.03, 0.18, 0.62, 1.41, 1.89, -0.21], "lengths_angstrom": {"Al177–Si269": [2.68, 2.67, 2.65, 2.64, 2.75, 3.16, 3.47], "Al177–H276": [5.32, 5.01, 4.41, 3.29, 2.23, 1.77, 1.64], "Al220–H277": [4.21, 5.64, 6.09, 4.88, 3.98, 3.1, 1.86], "Al229–H276": [2.92, 2.68, 2.29, 2.05, 1.99, 1.96, 1.72], "O239–Si269": [2.9, 2.89, 2.89, 2.91, 2.89, 2.75, 1.88], "Si269–H276": [5.53, 5.06, 4.23, 3.42, 2.91, 2.55, 2.81], "Si269–H277": [5.91, 5.0, 3.81, 2.84, 2.24, 1.74, 1.72], "H276–H277": [0.74, 0.74, 0.75, 0.75, 0.75, 0.91, 2.18]}}, "r²SCAN": {"distance_along_it_angstrom": [0.0, 1.58, 3.32, 5.0, 6.54, 8.09, 9.98], "uncorrected_energy_eV": [0.0, 0.03, 0.21, 0.66, 1.44, 1.83, -0.2], "lengths_angstrom": {"Al177–Si269": [2.68, 2.67, 2.65, 2.65, 2.76, 3.12, 3.46], "Al177–H276": [5.31, 4.99, 4.33, 3.27, 2.33, 1.84, 1.64], "Al220–H277": [4.25, 5.66, 5.98, 4.83, 3.94, 3.29, 1.86], "Al229–H276": [2.91, 2.69, 2.25, 2.05, 1.98, 1.96, 1.72], "O239–Si269": [2.91, 2.9, 2.89, 2.91, 2.9, 2.87, 1.9], "Si269–H276": [5.51, 5.04, 4.14, 3.4, 2.92, 2.58, 2.81], "Si269–H277": [5.89, 4.97, 3.71, 2.8, 2.19, 1.77, 1.71], "H276–H277": [0.74, 0.74, 0.74, 0.75, 0.76, 0.88, 2.2]}}}, "hydrogen's_vibrations_in_r²SCAN": {"moving_atoms_with_all_others_held": ["H276", "H277"], "harmonic_modes_per_cm": {"start": [148, 287, 407, 423, 524, 4389], "top": [255, 546, 922, 1285, 1879, 2354], "end": [760, 1000, 1051, 1238, 1447, 2069], "H₂ in the gas": [4437]}, "note": "The top's unstable mode needs atoms that are held here, so it isn't among these, and the top's zero-point term keeps a mode too many.", "zero_point_energy_to_add_eV": {"barrier": {"H": 0.066, "D": 0.047}, "top_over_H₂_in_the_gas": {"H": 0.17, "D": 0.12}, "reverse_barrier": {"H": -0.02, "D": -0.014}, "reaction_energy": {"H": 0.086, "D": 0.061}}}, "rates": {"about": "Estimates as (kT/h) exp(−barrier/kT), with any zero-point term above, and with no entropy or tunnelling. They are for atoms that already lie as at that end, so the supply of a reactant isn't in them. A barrier under 0.15 eV has none, nor has a path with no top between its ends, or an end that is held or that lies over a dip. The isotope ratio is from the harmonic partition functions of the modes above. An error of 0.1 eV is a factor of 18 at 125 °C, and of 6 at 400 °C.", "forward at 125 °C": {"log10_per_second": {"HSE06": -11.8, "HISS": -14.0, "r²SCAN": -11.1, "r²SCAN+rVV10": -11.0, "RPBE": -9.2}, "spread_in_decades": 4.8, "rate_over_that_with_D_for_every_moving_H": 1.0}, "forward at 400 °C": {"log10_per_second": {"HSE06": -1.5, "HISS": -2.8, "r²SCAN": -1.0, "r²SCAN+rVV10": -1.0, "RPBE": 0.1}, "spread_in_decades": 2.9, "rate_over_that_with_D_for_every_moving_H": 1.2}, "reverse at 125 °C": {"log10_per_second": {"HSE06": -13.4, "HISS": -16.1, "r²SCAN": -12.5, "r²SCAN+rVV10": -12.3, "RPBE": -9.1}, "spread_in_decades": 7.0, "rate_over_that_with_D_for_every_moving_H": 1.0}, "reverse at 400 °C": {"log10_per_second": {"HSE06": -2.4, "HISS": -4.0, "r²SCAN": -1.9, "r²SCAN+rVV10": -1.8, "RPBE": 0.1}, "spread_in_decades": 4.1, "rate_over_that_with_D_for_every_moving_H": 0.9}}, "electrons_in_HSE06": {"gap of GaN, eV": 3.21, "start": {"iao_charges": {"H276": 0.01, "H277": 0.0, "Si269": 1.19, "Al177": 1.03, "Al220": 1.16}, "localised orbitals over the valence edge of GaN": [{"eV": 0.67, "spin": "both", "filling": 1.0, "largest_shares": {"Si269": 0.27, "Al177": 0.12, "O180": 0.1, "N8": 0.09}}]}, "top": {"iao_charges": {"H276": -0.12, "H277": 0.02, "Si269": 1.21, "Al177": 1.16, "Al220": 1.14}, "localised orbitals over the valence edge of GaN": [{"eV": 1.21, "spin": "both", "filling": 1.0, "largest_shares": {"Si269": 0.18, "H277": 0.15, "H276": 0.14, "O180": 0.08}}]}, "end": {"iao_charges": {"H276": -0.3, "H277": -0.26, "Si269": 1.6, "Al177": 1.12, "Al220": 1.2}, "localised orbitals over the valence edge of GaN": [{"eV": -0.06, "spin": "both", "filling": 1.0, "largest_shares": {"H276": 0.25, "N8": 0.12, "O257": 0.1, "O264": 0.07}}]}}, "ends_in_HSE06": {"start": [{"atom": "H276", "bonds_angstrom": {"H277": 0.743}}, {"atom": "H277", "bonds_angstrom": {"H276": 0.743}}, {"atom": "Si269", "bonds_angstrom": {"O180": 1.613, "O210": 1.667, "N4": 1.909, "Al177": 2.684}, "bond_angles_degrees": [95.6, 97.7, 99.6, 105.5, 113.9, 135.3]}, {"atom": "Al177", "bonds_angstrom": {"O264": 1.745, "O242": 1.778, "O190": 1.989, "N8": 2.004, "Si269": 2.684}}, {"atom": "Al220", "bonds_angstrom": {"O204": 1.767, "O186": 1.788, "O242": 1.895, "N9": 1.952}, "bond_angles_degrees": [94.5, 94.9, 96.4, 98.8, 99.8, 160.8]}], "end": [{"atom": "H276", "bonds_angstrom": {"Al177": 1.641, "Al229": 1.715}, "bond_angles_degrees": [167.4]}, {"atom": "H277", "bonds_angstrom": {"Si269": 1.717, "Al220": 1.863}, "bond_angles_degrees": [124.0]}, {"atom": "Si269", "bonds_angstrom": {"O180": 1.597, "O210": 1.63, "H277": 1.717, "N4": 1.866, "O239": 1.881}}, {"atom": "Al177", "bonds_angstrom": {"H276": 1.641, "O264": 1.754, "O242": 1.824, "O190": 1.993, "N8": 2.015}}, {"atom": "Al220", "bonds_angstrom": {"O204": 1.788, "O186": 1.797, "H277": 1.863, "O242": 1.937, "N9": 1.968, "O236": 2.284}}]}, "near_atoms_in_HSE06_angstrom": {"start": {"H277": [-0.82, -4.83, -1.39], "H276": [-0.31, -4.31, -1.55], "Al177": [1.41, 0.46, 0.05], "Si269": [-1.24, 0.91, 0.03], "O210": [-1.78, -0.66, -0.11], "O190": [1.15, 0.19, -1.91], "Al229": [-1.08, -2.2, 0.32], "N8": [1.31, 0.32, 2.04], "N4": [-1.73, 1.11, 1.87], "O180": [-1.8, 1.47, -1.37], "O264": [2.55, -0.86, 0.02], "O242": [2.09, 2.1, -0.1], "Ga22": [0.03, 1.58, 2.66], "O257": [0.5, -2.7, -0.06], "N3": [-0.93, -2.03, 2.16], "Al220": [0.49, 3.1, 0.08], "Ga21": [0.88, -1.46, 2.64], "Si275": [2.13, -2.42, 0.02], "O236": [0.84, 2.9, -2.21], "O204": [-1.19, 3.61, -0.12], "O274": [2.07, -2.55, -1.85], "Al231": [-3.66, -1.14, 0.07], "N9": [0.49, 3.34, 2.01], "O239": [-4.1, 0.53, -0.21], "O186": [1.18, 4.67, -0.43], "O268": [-3.87, 3.16, -0.09], "H166": [-0.1, -5.05, 1.06], "Si262": [-4.78, 1.86, 0.29], "Al223": [1.3, 4.66, -2.3], "O263": [-1.46, -4.45, -4.24], "O202": [0.07, 5.36, -3.33], "O259": [-2.87, 5.64, -0.18]}, "top, those over 0.1 Å from the start": {"H277": [0.0, 0.0, 0.0], "H276": [0.36, -0.84, -0.01], "Al177": [1.66, 0.36, 0.03], "Si269": [-1.44, 0.97, 0.03], "O210": [-1.9, -0.65, -0.11], "O190": [1.28, 0.19, -1.91], "O180": [-1.96, 1.48, -1.41], "O264": [2.69, -1.05, 0.01], "O257": [0.48, -3.02, -0.05], "Si275": [2.1, -2.57, 0.04]}, "end, those over 0.1 Å from the start": {"H277": [-0.25, 1.3, 0.05], "H276": [0.24, -0.83, -0.03], "Al177": [1.48, 0.25, 0.02], "Si269": [-1.93, 0.95, 0.0], "O210": [-1.92, -0.67, -0.18], "O190": [1.25, 0.19, -1.96], "Al229": [-0.88, -2.1, 0.23], "O180": [-1.94, 1.52, -1.49], "O264": [2.66, -1.04, 0.02], "O242": [2.08, 1.97, -0.1], "O257": [0.54, -3.15, 0.0], "Si275": [2.1, -2.57, 0.05], "Al231": [-3.64, -1.23, 0.09], "O239": [-3.79, 0.69, -0.02], "O268": [-3.94, 3.26, -0.05], "Si262": [-4.78, 1.94, 0.37]}}, "other_routes_in_r²SCAN": ["It came to the given one's energies again."], "run_times": ["r²SCAN relaxation in our DFT code (275 atoms): 123 s on 16 vCPUs (AMD EPYC).", "r²SCAN single point with a search for lower states in our DFT code (275 atoms): 134 s on 16 vCPUs (AMD EPYC).", "sketches of the reaction's routes from a model of springs: 4 s on 2 vCPUs (AMD EPYC).", "searches for saddles and their ends with a learned potential, and not DFT (276 atoms): 38 s on one shared H100.", "r²SCAN single point in our DFT code, 2 runs (276 atoms): 76 to 89 s each on 16 vCPUs (Intel Xeon, Intel Xeon 6975P-C).", "r²SCAN relaxation of a reaction's end in our DFT code, 4 runs (276 atoms): 105 to 301 s each on 16 vCPUs (AMD EPYC, Intel Xeon).", "search of the reaction's routes with the learned potential PET-MAD (276 atoms): 1,107 s on 16 vCPUs (AMD EPYC).", "r²SCAN elastic band in our DFT code, 2 runs (276 atoms): 1,639 to 3,344 s each on 16 vCPUs (AMD EPYC, Intel Xeon 6975P-C).", "r²SCAN single point with a search for lower states in our DFT code, 4 runs (274 to 276 atoms): 13 s each on one H100.", "r²SCAN relaxation of a reaction's end in our DFT code (274 atoms): 12 s on one H100.", "HSE06 relaxation in our DFT code (275 atoms): 426 s on 16 vCPUs (AMD EPYC).", "HSE06 single point with a search for lower states in our DFT code (275 atoms): 43 s on one H200.", "HSE06 relaxation of a reaction's end in our DFT code, 3 runs (274 to 276 atoms): 16 to 20 s each on one H100.", "HSE06 elastic band in our DFT code (276 atoms): 161 s on one H100.", "HSE06 single point with a search for lower states in our DFT code, 4 runs (274 to 276 atoms): 40 s each on one H100.", "HISS single point with a search for lower states in our DFT code, 5 runs (274 to 276 atoms): 54 to 75 s each on one H100.", "RPBE single point with a search for lower states in our DFT code, 4 runs (274 to 276 atoms): 11 to 12 s each on one H100.", "RPBE single point with a search for lower states in our DFT code (275 atoms): 118 s on 16 vCPUs (AMD EPYC).", "r²SCAN+rVV10 single point with a search for lower states in our DFT code, 4 runs (274 to 276 atoms): 13 to 14 s each on one H100.", "r²SCAN+rVV10 single point with a search for lower states in our DFT code (275 atoms): 276 s on 16 vCPUs (Intel Xeon).", "r²SCAN displacements of hydrogen in our DFT code, 3 runs (276 atoms): 556 to 638 s each on 16 vCPUs (AMD EPYC 9755, Intel Xeon 6975P-C)."]}